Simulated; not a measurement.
{"formula": "Cs2MgInSb2", "space_group": "Ibam", "property": "electric field gradients and quadrupole couplings", "method": {"name": "r²SCAN+rVV10", "program": "dft", "known_error": "In our tests on 74 crystals, 83 quadrupole couplings of various elements lay typically 10% from the measured ones, and within 25% four times in five, though small ones can be far off."}, "notes": ["The gradients are for atoms at rest. Vzz is the tensor's principal value of largest size. A coupling is the size of eQVzz/h, for the isotope's tabulated quadrupole moment Q (Stone, IAEA, INDC(NDS)-0833, 2021).", "Spin–orbit coupling is left out, which can move the gradients at and beside In and Sb. In our tests it moved some heavy elements' by next to nothing, and Bi's in Bi₂Se₃ by over half."], "caution": "Some of these results are doubtful; see the notes after them.", "values": {"sites": {"Cs": {"Vzz_1e21_V_per_m2": 0.55, "asymmetry": 0.13, "isotope": "133Cs", "quadrupole_coupling_size_MHz": 0.046, "highest_NQR_line_MHz": 0.01}, "Mg": {"Vzz_1e21_V_per_m2": -0.21, "asymmetry": 0.04, "isotope": "25Mg", "quadrupole_coupling_size_MHz": 1.02, "highest_NQR_line_MHz": 0.305}, "In": {"Vzz_1e21_V_per_m2": -1.4, "asymmetry": 0.99, "isotope": "115In", "quadrupole_coupling_size_MHz": 26.1, "highest_NQR_line_MHz": 3.98}, "Sb": {"Vzz_1e21_V_per_m2": 16.0, "asymmetry": 0.88, "Vzz_axis": "at 79° to its shortest bond (to Mg)", "isotope": "121Sb", "quadrupole_coupling_size_MHz": 211, "highest_NQR_line_MHz": 56.8}}}, "structure": {"cell": {"a": 7.242, "b": 17.13, "c": 7.262}, "sites": [["Cs", "8j", 0.238, 0.3258, 0], ["Mg", "4a", 0, 0, 0.25], ["In", "4b", 0.5, 0, 0.25], ["Sb", "8j", 0.236, 0.0908, 0]], "relaxed_in": "r²SCAN+rVV10", "starting_structure": "a calculated one from the Alexandria database"}, "ground_state": {"method": "r²SCAN+rVV10", "program": "dft", "energy_above_hull_meV_per_atom": 59, "magnetic_order": "none"}, "notes_on_the_results": {"notes": ["By Löwdin's projections, Sb's p orbital along the axis of Vzz holds 1.17 electrons, and the two across it 1.41 each on average. These counts move charge from anions to cations, so they compare only between sites with like neighbours, and to about 0.03 electron. In our tests such counts followed large changes of a gradient, but not always those of about 10%.", "At Cs, Mg and In, a coarser mesh of k-points may change the gradient by up to a quarter, or by 0.04 × 10²¹ V/m² where it is small.", "Where the asymmetry is near 1, Vzz's sign and axis say little."]}, "run_times": {"this_property": ["r²SCAN+rVV10 single point with electric field gradients, 2 runs (12 atoms): 31 s (480 k-points) and 57 s (200 k-points) on 16 vCPUs (Intel Xeon).", "r²SCAN+rVV10 single point (12 atoms, 200 k-points): 23 s on 16 vCPUs (Intel Xeon).", "Together these used 30 vCPU-minutes."]}}